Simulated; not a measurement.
{"formula": "CaYPt", "space_group": "Pnma", "property": "Bader charges", "method": {"name": "r²SCAN, with Bader's analysis of the density", "program": "our DFT code", "known_error": "In our tests on over 100 crystals, our DFT code's and VASP's mean charges of an element differed by 0.01 e in the median, and by about 0.3 e at most, in perchlorates, where our DFT code's match a calculation with all the electrons."}, "notes": ["A Bader charge is not an oxidation state: in a salt it's usually smaller, and in an alloy it also counts how the atoms share the space.", "Our own script averages the atoms' charges, and gives any maximum of the density on a bond between two like atoms of a non-metal or metalloid to those atoms.", "Electrons between the atoms, as in an electride, count as an atom's unless the density has a maximum there.", "The values leave out spin–orbit coupling."], "values": {"mean_charges_e": {"Ca": 1.32, "Y": 1.47, "Pt": -2.79}, "mean_basin_volumes_Å3": {"Ca": 15.6, "Y": 18.4, "Pt": 44.2}}, "structure": {"cell": {"a": 7.736, "b": 4.564, "c": 8.857}, "sites": [["Ca", "4c", 0.0215, 0.25, 0.1678], ["Y", "4c", 0.1479, 0.25, 0.5736], ["Pt", "4c", 0.2751, 0.25, 0.8913]], "relaxed_in": "r²SCAN", "starting_structure": "a calculated one from the Open Quantum Materials Database"}, "ground_state": {"method": "r²SCAN", "program": "our DFT code", "energy_above_hull_meV_per_atom": 10, "magnetic_order": "none"}, "run_times": {"this_property": ["Our DFT code, r²SCAN single point with Bader charges (12 atoms, 320 k-points): 17 s on 16 vCPUs (AMD EPYC)."]}}